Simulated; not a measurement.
{"material": "MoO₃ on WSe₂", "family": "stacked monolayers of unlike semiconductors", "design": {"first": "WSe2", "second": "MoO3"}, "what": "The band offsets of one monolayer on another. The barrier for an electron is the second sheet's conduction edge less the first's, and for a hole the first's valence edge less the second's. Where a sheet's two faces are of different elements, the one named last faces the other sheet. A polar sheet's free structure may be given either way up. No sheet's stability was tested. Structures are Cartesian, in Å.", "method": "The programs are VASP 6.6.1 (our patched build r9) and our DFT code, both without spin polarisation. Each free sheet is relaxed in r²SCAN+rVV10 in VASP, within its structure type, after a rough relaxation in PBEsol. Its band edges against the vacuum are from HSE06 in VASP, plus a shift by spin–orbit coupling. Its r²SCAN edges, which are given for comparison, are also VASP's, without the coupling. For WSe₂, the spin–orbit shift is from r²SCAN in VASP. For MoO₃, the spin–orbit shift is from r²SCAN in VASP. A slightly strained common cell gives the spacing, the binding and the dipole that joining makes, which is added to the offsets. The stack is relaxed in r²SCAN+rVV10 in VASP, with no dipole correction, and then in our DFT code, with a dipole correction, to forces of 0.03 eV/Å. Its binding and dipole are from single points in r²SCAN+rVV10 in our DFT code, with a dipole correction and without spin–orbit coupling. The common cell stands for a twisted or incommensurate stack, on which the spacing and binding depend. The sheets' mixing of states and screening of each other are left out, as are excitons, and an alloy is one ordered cell. The check against measurements used only VASP, with spin–orbit shifts from r²SCAN, so the steps in our DFT code are untested against measurement.", "check_against_measurements": {"summary": "No barrier for electrons was scored against a measurement in this family. Five between dichalcogenides of Mo, W or Pt were missed by 0.07 eV on average (Baranowski 2017, Li 2021, Catanzaro 2023, Zhao 2024, Zhang 2025). The one that was found for another sheet, from MoS₂ into BN, is converted from two measurements for holes that disagree (Xing 2020, Huberich 2026), and the calculation is 1.3 eV under their mean. The barrier for holes failed its check, mostly through doubtful measurements that it missed by up to 2.8 eV, as from WSe₂ into SnS₂ (Zribi 2019). It was 0.4 to 0.5 eV too small into BN from three dichalcogenides (Ulstrup 2019, Sushko 2020, Magorrian 2022), and 0.4 too large from MoSe₂ into PbI₂ (Xiao 2020). From WS₂ into GaS it is 0.97 eV, against 0.58 for stoichiometric GaS and 0.92 for a sulphur-poor film (Lu 2021). The least change below is a guess from those misses. No binding energy was checked.", "properties": {"barrier for electrons": {"bar": "unchecked", "least_change_taken_as_resolved": "0.6 eV"}}, "failed": {"barrier for holes": "an error in a change of 1.12 eV, against a bar of 0.35 and 1.07 for predicting no change, mostly through three doubtful measurements among nine"}}, "caution": "Some of these results are doubtful; see the notes after them.", "first": {"name": "WSe2", "formula": "WSe2", "structure_type": "trigonal prisms, like MoS₂", "edges_against_the_facing_vacuum_eV": {"r2SCAN": {"valence": -5.308, "conduction": -3.622}, "HSE06": {"valence": -5.493, "conduction": -3.472}, "HSE06_with_spin_orbit_shift": {"valence": -5.248, "conduction": -3.527}}, "edges_in_this_cell's_zone": ["K", "K"], "gap_eV": 1.72, "least_direct_gap_eV": 1.72, "vacuum_rise_from_far_to_facing_side_eV": -0.0, "before_relaxing": {"symbols": ["Se", "W", "Se"], "cell": [[3.3667, 0.0, 0.0], [-1.68335, 2.915648, 0.0], [0.0, 0.0, 17.362545]], "positions": [[-0.0, 1.943765, 7.0], [0.0, 0.0, 8.681272], [-0.0, 1.943765, 10.362545]]}, "relaxed": {"symbols": ["Se", "W", "Se"], "cell": [[3.304491, 0.0, 0.0], [-1.652245, 2.861773, 0.0], [0.0, 0.0, 17.333978]], "positions": [[-0.0, 1.907849, 7.0], [-0.0, 0.0, 8.666989], [-0.0, 1.907849, 10.333978]]}}, "second": {"name": "MoO3", "formula": "MoO3", "structure_type": "a double layer of distorted octahedra, as in α-MoO₃", "edges_against_the_facing_vacuum_eV": {"r2SCAN": {"valence": -8.872, "conduction": -6.752}, "HSE06": {"valence": -9.577, "conduction": -6.537}, "HSE06_with_spin_orbit_shift": {"valence": -9.576, "conduction": -6.539}}, "edges_in_this_cell's_zone": ["1.18 Å⁻¹ from Γ", "Γ"], "gap_eV": 3.037, "least_direct_gap_eV": 4.009, "vacuum_rise_from_far_to_facing_side_eV": 0.0, "before_relaxing": {"symbols": ["Mo", "O", "Mo", "O", "O", "O", "O", "O"], "cell": [[3.697, 0.0, 0.0], [0.0, 3.962, 0.0], [0.0, 0.0, 20.131664]], "positions": [[2.77275, 0.33677, 8.661814], [0.92425, 0.007528, 9.180178], [0.92425, 3.62523, 11.46985], [2.77275, 2.064598, 8.844766], [2.77275, 3.954472, 10.951486], [2.77275, 0.137878, 7.0], [0.92425, 1.897402, 11.286898], [0.92425, 3.824122, 13.131664]]}, "relaxed": {"symbols": ["Mo", "O", "Mo", "O", "O", "O", "O", "O"], "cell": [[3.667456, 0.0, 0.0], [0.0, 3.869042, 0.0], [0.0, 0.0, 20.28206]], "positions": [[2.750592, 0.274775, 8.664203], [0.916864, -0.008938, 9.208297], [0.916864, 3.594267, 11.617857], [2.750592, 2.016158, 8.907347], [2.750592, 3.877981, 11.073763], [2.750592, 0.137894, 7.0], [0.916864, 1.852884, 11.374713], [0.916864, 3.731148, 13.28206]]}}, "alignment": null, "barriers_from_first_into_second_eV": null, "stack": {"principal_strains": [[0.0112, -0.0107], [0.011, -0.0108]], "spacing_A": 2.946, "rigid_binding_meV_per_A2": 13.51, "rise_of_second_sheet_by_the_dipole_eV": null, "before_relaxing": {"symbols": ["Se", "W", "Se", "Se", "W", "Se", "Se", "W", "Se", "Se", "W", "Se", "Se", "W", "Se", "Se", "W", "Se", "Se", "W", "Se", "Se", "W", "Se", "Se", "W", "Se", "Se", "W", "Se", "Se", "W", "Se", "Se", "W", "Se", "Mo", "O", "Mo", "O", "O", "O", "O", "O", "Mo", "O", "Mo", "O", "O", "O", "O", "O", "Mo", "O", "Mo", "O", "O", "O", "O", "O", "Mo", "O", "Mo", "O", "O", "O", "O", "O", "Mo", "O", "Mo", "O", "O", "O", "O", "O", "Mo", "O", "Mo", "O", "O", "O", "O", "O", "Mo", "O", "Mo", "O", "O", "O", "O", "O", "Mo", "O", "Mo", "O", "O", "O", "O", "O"], "cell": [[8.65349, 0.0, 0.0], [2.390167, 13.119048, 0.0], [0.0, 0.0, 26.604038]], "positions": [[8.589512, 10.203704, 7.0], [7.95998, 12.025794, 8.666989], [8.589512, 10.203704, 10.333978], [5.505835, 9.11045, 7.0], [4.876303, 10.93254, 8.666989], [5.505835, 9.11045, 10.333978], [7.99197, 6.923942, 7.0], [7.362439, 8.746032, 8.666989], [7.99197, 6.923942, 10.333978], [2.422157, 8.017196, 7.0], [1.792626, 9.839286, 8.666989], [2.422157, 8.017196, 10.333978], [4.908293, 5.830688, 7.0], [4.278761, 7.652778, 8.666989], [4.908293, 5.830688, 10.333978], [7.394428, 3.64418, 7.0], [6.764897, 5.46627, 8.666989], [7.394428, 3.64418, 10.333978], [1.824615, 4.737434, 7.0], [1.195084, 6.559524, 8.666989], [1.824615, 4.737434, 10.333978], [4.310751, 2.550926, 7.0], [3.681219, 4.373016, 8.666989], [4.310751, 2.550926, 10.333978], [6.796887, 0.364418, 7.0], [6.167355, 2.186508, 8.666989], [6.796887, 0.364418, 10.333978], [1.227074, 1.457672, 7.0], [0.597542, 3.279762, 8.666989], [1.227074, 1.457672, 10.333978], [6.103377, 12.390212, 7.0], [3.083677, 1.093254, 8.666989], [6.103377, 12.390212, 10.333978], [3.019699, 11.296958, 7.0], [0.0, 0.0, 8.666989], [3.019699, 11.296958, 10.333978], [5.69205, 7.665927, 17.939835], [4.649269, 9.185557, 17.395741], [7.949607, 10.712764, 14.986181], [7.287061, 8.404006, 17.696691], [8.992389, 9.193134, 15.530275], [5.566675, 7.60791, 19.604038], [6.354596, 9.974684, 15.229325], [8.074982, 10.77078, 13.321978], [9.23588, 9.305808, 17.939835], [8.193099, 10.825438, 17.395741], [2.839946, 12.352645, 14.986181], [2.177401, 10.043887, 17.696691], [3.882728, 10.833015, 15.530275], [9.110504, 9.247791, 19.604038], [9.898426, 11.614565, 15.229325], [2.965322, 12.410661, 13.321978], [3.714051, 2.746284, 17.939835], [2.67127, 4.265914, 17.395741], [5.971608, 5.793121, 14.986181], [5.309062, 3.484364, 17.696691], [7.01439, 4.273491, 15.530275], [3.588675, 2.688267, 19.604038], [4.376597, 5.055041, 15.229325], [6.096983, 5.851137, 13.321978], [7.257881, 4.386165, 17.939835], [6.2151, 5.905795, 17.395741], [9.515438, 7.433002, 14.986181], [8.852892, 5.124245, 17.696691], [1.904729, 5.913372, 15.530275], [7.132505, 4.328148, 19.604038], [7.920427, 6.694922, 15.229325], [9.640813, 7.491018, 13.321978], [2.14822, 6.026046, 17.939835], [9.75893, 7.545676, 17.395741], [4.405777, 9.072883, 14.986181], [3.743231, 6.764125, 17.696691], [5.448559, 7.553253, 15.530275], [2.022845, 5.968029, 19.604038], [2.810766, 8.334803, 15.229325], [4.531153, 9.130899, 13.321978], [4.126219, 10.945689, 17.939835], [3.083438, 12.465319, 17.395741], [3.993609, 0.873478, 14.986181], [5.72123, 11.683768, 17.696691], [7.426558, 12.472896, 15.530275], [4.000844, 10.887672, 19.604038], [4.788765, 13.254446, 15.229325], [4.118984, 0.931495, 13.321978], [7.670049, 12.58557, 17.939835], [4.237101, 0.986152, 17.395741], [7.537439, 2.513359, 14.986181], [6.874893, 0.204602, 17.696691], [8.58022, 0.993729, 15.530275], [7.544674, 12.527553, 19.604038], [5.942427, 1.775279, 15.229325], [7.662814, 2.571376, 13.321978], [8.823712, 1.106403, 17.939835], [7.780931, 2.626033, 17.395741], [2.427778, 4.15324, 14.986181], [1.765232, 1.844483, 17.696691], [3.47056, 2.63361, 15.530275], [8.698336, 1.048386, 19.604038], [9.486257, 3.41516, 15.229325], [2.553153, 4.211257, 13.321978]]}, "relaxed": {"symbols": ["Se", "W", "Se", "Se", "W", "Se", "Se", "W", "Se", "Se", "W", "Se", "Se", "W", "Se", "Se", "W", "Se", "Se", "W", "Se", "Se", "W", "Se", "Se", "W", "Se", "Se", "W", "Se", "Se", "W", "Se", "Se", "W", "Se", "Mo", "O", "Mo", "O", "O", "O", "O", "O", "Mo", "O", "Mo", "O", "O", "O", "O", "O", "Mo", "O", "Mo", "O", "O", "O", "O", "O", "Mo", "O", "Mo", "O", "O", "O", "O", "O", "Mo", "O", "Mo", "O", "O", "O", "O", "O", "Mo", "O", "Mo", "O", "O", "O", "O", "O", "Mo", "O", "Mo", "O", "O", "O", "O", "O", "Mo", "O", "Mo", "O", "O", "O", "O", "O"], "cell": [[8.65349, 0.0, 0.0], [2.390167, 13.119048, 0.0], [0.0, 0.0, 26.646177]], "positions": [[8.714698, 10.337256, 7.041342], [8.091226, 12.14065, 8.728105], [8.72576, 10.30732, 10.362392], [5.630081, 9.237326, 7.035097], [5.009533, 11.046472, 8.710752], [5.641995, 9.225794, 10.362463], [8.11094, 7.037799, 7.036985], [7.494607, 8.859219, 8.69352], [8.109848, 7.050773, 10.370755], [2.545168, 8.136031, 7.032949], [1.927168, 9.951066, 8.696681], [2.549424, 8.139725, 10.367655], [5.025081, 5.942619, 7.04633], [4.406579, 7.770767, 8.697992], [5.021489, 5.964575, 10.371694], [7.514488, 3.754628, 7.069004], [6.887331, 5.584652, 8.712379], [7.512796, 3.78551, 10.395994], [1.941572, 4.848362, 7.057274], [1.318655, 6.680266, 8.703647], [1.939457, 4.880021, 10.3793], [4.434861, 2.664213, 7.077516], [3.804079, 4.489106, 8.722822], [4.430598, 2.684093, 10.409969], [6.924549, 0.492814, 7.078491], [6.294349, 2.303258, 8.745886], [6.919098, 0.477867, 10.410843], [1.353639, 1.577834, 7.081842], [0.722214, 3.396301, 8.73565], [1.348454, 1.581099, 10.415208], [6.231437, 12.524871, 7.067017], [3.212905, 1.209285, 8.747989], [6.227007, 12.494403, 10.396362], [3.146738, 11.433869, 7.052812], [0.130282, 0.115152, 8.74171], [3.148263, 11.395727, 10.376408], [5.631474, 7.60646, 17.939976], [4.577732, 9.115687, 17.372441], [7.861404, 10.649454, 14.99873], [7.209127, 8.335067, 17.711285], [8.908141, 9.125648, 15.525958], [5.492698, 7.538643, 19.598335], [6.280472, 9.909261, 15.201336], [7.974003, 10.772233, 13.333762], [9.173723, 9.242241, 17.943277], [8.121546, 10.754367, 17.379678], [2.756764, 12.291132, 15.00619], [2.097682, 9.972385, 17.717617], [3.796256, 10.765827, 15.542901], [9.033979, 9.169044, 19.601378], [9.82879, 11.55394, 15.201487], [2.889894, 12.42165, 13.342679], [3.654572, 2.691067, 17.967532], [2.60138, 4.201062, 17.385563], [5.908795, 5.714346, 14.989517], [5.230967, 3.422018, 17.742327], [6.946065, 4.195918, 15.558389], [3.505577, 2.637465, 19.62603], [4.32616, 4.982089, 15.187257], [6.092434, 5.758703, 13.325719], [7.199769, 4.332776, 17.956457], [6.146205, 5.839256, 17.367996], [9.449228, 7.361203, 14.978882], [8.776955, 5.060828, 17.724598], [1.833723, 5.835744, 15.532645], [7.054319, 4.287941, 19.615246], [7.86952, 6.627446, 15.196846], [9.598158, 7.421767, 13.311806], [2.088896, 5.970876, 17.944835], [9.688576, 7.477251, 17.365308], [4.325475, 9.003208, 14.984357], [3.666774, 6.697939, 17.713207], [5.370387, 7.48079, 15.526566], [1.947755, 5.915856, 19.603487], [2.745452, 8.267511, 15.209786], [4.43773, 9.077506, 13.315891], [4.062311, 10.88001, 17.954089], [3.012262, 12.395482, 17.394716], [3.915457, 0.804184, 15.008325], [5.640085, 11.610229, 17.732434], [7.340523, 12.406983, 15.57637], [3.920282, 10.801688, 19.611854], [2.334295, 0.073082, 15.220036], [4.056249, 0.885632, 13.341805], [7.606273, 12.520122, 17.965782], [4.165466, 0.918929, 17.414196], [7.461387, 2.431207, 15.005638], [6.793082, 0.132372, 17.746866], [8.49979, 0.92631, 15.59364], [7.464452, 12.434047, 19.623429], [5.878432, 1.705574, 15.22716], [7.609481, 2.454619, 13.338182], [8.762051, 1.045194, 17.970456], [7.709502, 2.560426, 17.409478], [2.357852, 4.06673, 15.000898], [1.684586, 1.778133, 17.751164], [3.398071, 2.560479, 15.587597], [8.617247, 0.968344, 19.628448], [0.773116, 3.33972, 15.204532], [2.535303, 4.076978, 13.336454]]}}, "notes_on_the_results": {"warnings": ["Whatever its alignment is said to be, the junction has next to no gap, by HSE06's or r²SCAN's edges or at the k-points of the strained stack. Electrons can then cross between the sheets, which the stack's coarse k-mesh counts badly, so the dipole, the barriers and the type of alignment are unreliable."], "why_null": "Values of alignment, barriers_from_first_into_second_eV and rise_of_second_sheet_by_the_dipole_eV that aren't known to be sound are left out."}, "run_times": ["relaxation in r²SCAN+rVV10, in our DFT code (100 atoms): 426 s on 16 vCPUs (Intel Xeon).", "single point in r²SCAN+rVV10, in our DFT code, 2 runs (64 to 100 atoms): 37 to 152 s each on 16 vCPUs (Intel Xeon).", "single point in r²SCAN+rVV10, in our DFT code (36 atoms): 178 s on 8 vCPUs (Intel Xeon)."]}